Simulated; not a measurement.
{"formula": "SbSI", "space_group": "Pnma", "property": "band gap under pressure", "method": {"name": "r²SCAN+rVV10, from cells of slightly less and more volume with the shape and atoms relaxed, at 0 K", "program": "dft", "known_error": "In our tests of r²SCAN on nine mostly stiff crystals without moments, the gap's dE/d ln V was on average 1.0 eV from the measured one and its dE/dP 7 meV per GPa, though a soft crystal's error per GPa can be many times that."}, "notes": ["The slopes leave out spin–orbit coupling, which can change them.", "The remaining notes are on the crystal's structure and ground state.", "The gap in r²SCAN+rVV10 is typically 20 to 30% too narrow, by our tests.", "With spin–orbit coupling a gap in r²SCAN+rVV10 is usually too narrow, so it needn't be nearer the real one than the gap without."], "caution": "Some of these results are doubtful; see the notes after them.", "values": {"gap_slope_with_pressure_meV_per_GPa": -88.7, "gap_slope_with_log_volume_eV": 1.54, "least_direct_gap_slope_with_log_volume_eV": 1.57, "hydrostatic_bulk_modulus_GPa": 17.3}, "structure": {"cell": {"a": 10.133, "b": 4.073, "c": 9.502}, "sites": [["Sb", "4c", 0.1377, 0.25, 0.0814], ["S", "4c", 0.0247, 0.25, 0.8486], ["I", "4c", 0.1668, 0.25, 0.4488]], "relaxed_in": "r²SCAN+rVV10", "starting_structure": "a calculated one from the Materials Project"}, "ground_state": {"method": "r²SCAN+rVV10", "program": "dft", "energy_above_hull_meV_per_atom": 37, "band_gap_eV": 1.67, "band_gap_with_spin_orbit_eV": 1.47, "magnetic_order": "none"}, "notes_on_the_results": {"notes": ["With 2% less and more volume (steps of 0.02 in ln V), and the shape and atoms relaxed, the pressure changes by +0.37 and −0.32 GPa, which is a bulk modulus of 17.3 GPa. Each 1% of volume changes a by 0.38%, b by 0.19% and c by 0.43%.", "The r²SCAN+rVV10 gap changes by −32 meV when squeezed and by +30 meV when stretched, so dE/d ln V is 1.54 eV and dE/dP is −88.7 meV per GPa.", "The least direct gap changes by −34 meV when squeezed and by +29 meV when stretched, so its dE/d ln V is 1.57 eV and its dE/dP is −90.8 meV per GPa.", "In this method a strain lowers the structure's energy, so it is mechanically unstable, and these results are for it with its symmetry kept.", "The remaining notes are on the crystal's structure and ground state.", "The crystal lies 37 meV per atom above another structure of this formula, a measured one (COD 1537520) in space group Pnma too, whose strongest bonds, judged by their lengths, form chains."]}, "run_times": {"this_property": ["r²SCAN+rVV10 relaxation in a fixed cell, 8 runs (12 atoms, 108 k-points): from 15 s (5 steps) to 22 s (6 steps) on 16 vCPUs (AMD EPYC), summing to 2.4 min.", "r²SCAN+rVV10 single point with band energies, 3 runs (12 atoms, 24 k-points): from 9 s (bands at 28 k-points) to 15 s (bands at 76 k-points) on 16 vCPUs (AMD EPYC), summing to 37 s.", "Together these used 48 vCPU-minutes."]}}